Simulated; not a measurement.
{"formula": "AgZn2InS4", "space_group": "I-42m", "property": "point defect", "of": {"defect": "interstitial H"}, "method": {"name": "HSE06 supercell at one k-point, with the atoms held where r²SCAN left them after a search in PBEsol, and corrected for its size", "program": "VASP 6.6.1, with our DFT code for the band gap and the permittivities, and pydefect 0.10.1 for the correction", "known_error": "Hydrogen's levels were 0.09 eV from measured ones on average in eight semiconductors."}, "notes": ["Charges from +1 to −1 were calculated, in a supercell of 48 atoms whose images lie 10.5 Å apart. There, at one mean-value k-point, away from Γ, VASP relaxed eleven defect structures with PBEsol, and then, with r²SCAN, the best at each charge that the defect held. A relaxation stops, often at its first step in the second functional, once it is predicted to gain under 4 meV more in the first or 8 meV in the second, and that gain is counted. One that runs out of steps may have up to 50 meV left. The size correction (after Kumagai and Oba) uses a static permittivity of 9.1 to 9.3 by axis.", "Only its likeliest places were calculated, so a lower one may have been missed. Only the nearest neighbours are listed, so longer bonds may be left out.", "The remaining notes are on the crystal's structure and ground state.", "r²SCAN puts Cu's and Ag's filled d levels too high, so such a compound's gap is typically 0.6 to 1.1 eV too narrow, and can close."], "values": {"host_band_gap_eV": 2.18, "stable_charges": [1, -1], "transition_levels": [{"charges": "+1/-1", "above_valence_band_eV": 1.99, "below_conduction_band_eV": 0.19}]}, "structure": {"cell": {"a": 5.588, "c": 11.236}, "sites": [["Ag", "2a", 0, 0, 0], ["Zn", "4d", 0, 0.5, 0.25], ["In", "2b", 0, 0, 0.5], ["S", "8i", 0.2455, 0.2455, 0.3637]], "relaxed_in": "r²SCAN", "starting_structure": "a calculated one, made by putting other elements into a structure from the Materials Project or the Crystallography Open Database and relaxing it with the learned potential PET-OMat"}, "ground_state": {"method": "r²SCAN", "program": "our DFT code", "energy_above_hull_meV_per_atom": 18, "magnetic_order": "none"}, "notes_on_the_results": {"notes": ["VASP then ran HSE06 on three of the defect's structures and on the perfect cell, with the atoms held. Those are the states that were stable in r²SCAN or might become so, and the hybrid hasn't tested any other charge. The valence-band top is the perfect cell's highest level, moved by r²SCAN's step from its k-point to the true top, and the gap of 2.2 eV is HSE06's by our DFT code.", "As the Fermi level rises through the gap, the defect's charge goes from +1 to −1. (+1/−1) lies 1.99 eV above the valence-band top and 0.19 eV below the conduction-band bottom. It takes more than one electron at once (negative U), and there the charge 0 lies 0.16 eV higher by a hydrogen-like estimate.", "Counting from the valence-band top, the study from r²SCAN's energies, in the same gap, has (+1/−1) at 1.87 eV.", "At a charge of +1, it has 1 S at 1.40 Å. At a charge of −1, it has 1 Zn at 1.88 Å, 1 In at 1.91 Å and 1 Ag at 2.39 Å."]}, "run_times": {"this_property": ["Our DFT code, r²SCAN single point (8 atoms, 75 k-points): 9 s on 4 vCPUs (AMD EPYC).", "Our DFT code, HSE06 single point (8 atoms, 75 k-points): 25 s on 16 vCPUs (AMD EPYC).", "Our DFT code, r²SCAN single point with band energies (8 atoms, 147 k-points, bands at 4 k-points): 10 s on 4 vCPUs (AMD EPYC).", "Our DFT code, r²SCAN DFPT Γ-point phonons, permittivity and Born charges with their ground state (8 atoms, 5×5×5 k-mesh, 7×7×7 k-mesh for the density and further k-points of its own for the field's response): 28 s on 16 vCPUs (AMD EPYC).", "pydefect, finite-size charge corrections, 17 runs: 2 to 3 s each on 4 vCPUs, summing to 41 s.", "Its runs, timed or not, include those on the perfect crystal, and the semilocal search for the defect's structures."]}}